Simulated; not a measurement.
{"formula": "C3H8ON2", "space_group": "P2_12_12", "property": "refractive index and optical absorption", "method": {"name": "r²SCAN+rVV10 by independent particles, moved to HSE06's gap, without excitons, local fields, phonons or spin–orbit coupling", "program": "dft", "known_error": "In our tests on three crystals of molecules or rare-gas atoms the refractive index was 6 to 9% too high, partly because their relaxed cells are denser than the measured ones."}, "notes": ["The onsets rest on HSE06's gap, which is too narrow in such crystals, and leave out excitons, which lower a real edge and so take back much of that error, or reverse it. In our two tests, that gap lay 0.3 and 0.4 eV above the measured edge of absorption.", "The remaining notes are on the crystal's structure and ground state.", "In a crystal of molecules, the gap in r²SCAN+rVV10 was typically 35 to 45% narrower than by G₀W₀ in our tests."], "values": {"refractive_index_at_long_wavelengths": 1.58, "electronic_permittivity": 2.48, "refractive_index_at_589_nm": 1.59, "refractive_index_at_589_nm_by_polarisation": {"along a": 1.57, "along b": 1.58, "along c": 1.63}, "birefringence_at_long_wavelengths": 0.06, "birefringence_at_589_nm": 0.06, "abbe_number": 55, "onset_of_direct_absorption_at_1_per_μm_eV": 6.76, "onset_above_band_gap_eV": 0.54, "onset_of_direct_absorption_at_10_per_μm_eV": 6.83, "direct_absorption_at_589_nm_per_μm": 0, "efficiency_of_an_ideal_solar_cell_0.5_μm_thick_by_direct_absorption_percent": 0.0}, "structure": {"cell": {"a": 4.675, "b": 10.575, "c": 4.539}, "sites": [["C", "2a", 0, 0, 0.2132], ["C", "4c", 0.1179, 0.6573, 0.7703], ["H", "4c", -0.0499, 0.6796, 0.612], ["H", "4c", 0.0198, 0.6085, 0.9566], ["H", "4c", 0.1628, 0.0712, 0.5939], ["H", "4c", 0.209, 0.7463, 0.8501], ["O", "2a", 0, 0, 0.9377], ["N", "4c", 0.1733, 0.077, 0.3707]], "relaxed_in": "r²SCAN+rVV10", "starting_structure": "a measured one from the Crystallography Open Database"}, "ground_state": {"method": "r²SCAN+rVV10", "program": "dft", "energy_above_hull_meV_per_atom": 93, "magnetic_order": "none"}, "notes_on_the_results": {"notes": ["Every transition is moved up by 1.11 eV, which makes the least direct gap 6.22 eV, as in HSE06. That is also its band gap.", "The transition across r²SCAN+rVV10's least direct gap, at Γ, is forbidden or nearly so: its Kane energy 2|p|²/m is under 0.01 eV. The first transition at that point whose mean Kane energy is 1 eV or more lies 0.93 eV higher.", "Direct absorption that is under 1 per μm, but can still matter in a thick piece, begins at the least direct gap of 6.22 eV.", "Some polarisation reaches 1 per μm at 6.74 eV, and at 6.84 eV all of them do, a spread of 0.10 eV. By axis, it is first reached at 6.74 eV along a, 6.76 eV along b and 6.84 eV along c.", "Up to 13 eV, the mean ε₂, smoothed by 0.1 eV, has a peak of 3.5 at 7.5 eV.", "The remaining notes are on the crystal's structure and ground state.", "Its volume ends 8% smaller than in the measured structure from which it began. The calculation leaves out thermal and zero-point expansion.", "Another structure of this formula, one from the Materials Project in space group P2_1/c, made of separate C₃H₈ON₂ molecules whose atoms are bonded differently, lies 6 meV per atom below the crystal."]}, "run_times": {"this_property": ["HSE06 single point with band energies (28 atoms, 24 k-points, bands at 5 k-points): 13 s on 16 vCPUs (Intel Xeon).", "r²SCAN+rVV10 single point with independent-particle optics (28 atoms, 72 k-points, 97 bands, k·p interpolation between the k-points): 72 s on 4 vCPUs (Intel Xeon).", "r²SCAN+rVV10 single point with independent-particle optics (28 atoms, 72 k-points, 1 k-point for the optics, 43 empty bands): 39 s on 4 vCPUs (Intel Xeon).", "Together these used 11 vCPU-minutes."]}}